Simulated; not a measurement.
{"formula": "Mg8AgSn2", "space_group": "C2/m", "property": "orbital make-up of the electronic states", "method": {"name": "r²SCAN, with Löwdin's projections of the states", "program": "our DFT code", "known_error": "In our tests on 61 crystals, our DFT code and VASP agreed within 0.05 eV on a centre and 1 point on a share nine times in ten, but another choice of orbitals often changes a share by 10 to 60% of itself, and typically moves a centre by 0.1 eV, or by 0.3 for an early metal's d and 0.7 for a metal's p."}, "notes": ["Our DFT code projects the states on free atoms' orbitals, made orthogonal by Löwdin's method, and our own script averages over energy, so counts and shares are approximate.", "A shell's centre is the mean energy of the middle 80% of its filled states, over all its element's atoms, and its marks are the means around their 10% and 90% points. Its count includes its share of the bonds, so a formally empty shell has one too.", "Energies are from the Fermi level, and states are counted down to −12 eV, or −17 for Sn 5s and Sn 5p. A shell may have gaps between its marks, so its centre is a mean and needn't be a level. Weight in a distant band can pull a mark far out, and the centre too.", "Densities of states are of both spins, and are converged to about 5%, except beside narrow peaks and in dips. Those at the Fermi level are averaged over about 0.1 eV, so beside a steep edge they take in its tail.", "These states are calculated without spin–orbit coupling, which would split Sn 5p."], "caution": "Some of these results are doubtful; see the notes after them.", "values": {"filled_shells": {"Ag 4d": {"electrons_per_atom": 9.9, "centre_eV": -5.66, "lower_mark_eV": -5.8, "upper_mark_eV": -5.3}, "Sn 5s": {"electrons_per_atom": 1.8, "centre_eV": -7.83, "lower_mark_eV": -9.1, "upper_mark_eV": -3.5}, "Sn 5p": {"electrons_per_atom": 4.4, "centre_eV": -2.88, "lower_mark_eV": -5.1, "upper_mark_eV": -0.9}}, "states_at_the_fermi_level_per_eV_per_atom": 0.32, "mean_states_per_eV_per_atom_in_ranges_from_the_fermi_level": {"−1.5 to 0 eV": 0.31, "−0.3 to 0 eV": 0.29, "0 to 0.3 eV": 0.37, "0 to 1.5 eV": 0.38}, "shares_at_the_fermi_level_percent": {"Sn 5p": 16, "Sn 5s": 2, "Ag 4d": 1, "the rest": 81}, "states_at_the_fermi_level_per_eV_per_atom_of_its_element": {"Ag 4d": 0.031, "Sn 5s": 0.035, "Sn 5p": 0.28}}, "structure": {"cell": {"a": 16.163, "b": 4.728, "c": 6.971, "beta": 113.05}, "sites": [["Mg", "4i", 0.0903, 0, 0.4298], ["Mg", "4i", 0.1579, 0, 0.9291], ["Mg", "4i", 0.3182, 0, 0.7463], ["Mg", "4i", 0.4768, 0, 0.2007], ["Ag", "2a", 0, 0, 0], ["Sn", "4i", 0.3191, 0, 0.323]], "relaxed_in": "r²SCAN", "starting_structure": "a calculated one from the Alexandria database"}, "ground_state": {"method": "r²SCAN", "program": "our DFT code", "energy_above_hull_meV_per_atom": 93, "magnetic_order": "none"}, "notes_on_the_results": {"notes": ["Within 1.5 eV of the Fermi level the density of states, per eV and atom and averaged over about 0.1 eV, is highest (0.41) at +1.00 eV. Within 1.5 eV of the Fermi level it is lowest (0.26) at −0.35 eV.", "The rest of the states lies in shells that aren't named, such as most elements' outer s, or in no orbital, as between the atoms. At the Fermi level it is so large that the named shells are a poor description. Most metals' empty p shells aren't projected on, so their neighbours' counts and shares take in part of that weight."]}, "run_times": {"this_property": ["Our DFT code, r²SCAN single point with density of states (11 atoms, 384 k-points, 2,250-point k-mesh for the density of states): 57 s on 16 vCPUs (AMD EPYC)."]}}